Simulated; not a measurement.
{"formula": "Sr3Mg2Al9", "space_group": "Immm", "property": "optical response and colour of a metal", "method": {"name": "r²SCAN", "program": "dft", "known_error": "In our tests on 21 metals, its reflectance near 633 nm missed the measured one by 4 percentage points in the median, but by 19 to 28 in copper, TiN and AuAl₂, and in an earlier test by 38 in VN."}, "notes": ["The spectrum is that of independent particles, without local fields or spin–orbit coupling. The free electrons' damping isn't calculated, but taken as 0.1 eV. The transitions between bands are smeared by 0.1 eV, and their lifetimes, which would smooth peaks and dips, are left out.", "A reflectance is a flat surface's at normal incidence, and the colour is that of its mirror reflection in daylight. They and ε are means over polarisations. The film is free-standing and has that mean ε, and the sunlight is AM1.5G. The sphere is far smaller than the wavelength, and a value for a range is a mean over photon energy.", "The lowest plasmon is taken as the first energy at which ε₁ rises through zero with an ε₂ under 2, or under 5 if that zero is sharp. The strongest peak of energy loss can lie far higher. Over 8 eV ε₁ often grazes zero, so the plasmon can be many eV wide, and another zero could have counted. Its energy hasn't been tested against measurement."], "structure": {"cell": {"a": 4.599, "b": 10.065, "c": 13.825}, "sites": [["Sr", "2a", 0, 0, 0], ["Sr", "4i", 0, 0, 0.3015], ["Mg", "4h", 0, 0.1923, 0.5], ["Al", "2d", 0.5, 0, 0.5], ["Al", "8l", 0, 0.2769, 0.1464], ["Al", "8l", 0, 0.3647, 0.337]], "relaxed_in": "r²SCAN", "starting_structure": "a calculated one from the Alexandria database"}, "values": {"unscreened_plasma_energy_of_free_electrons_eV": 3.75, "least_unscreened_plasma_energy_over_polarisations_eV": 3.15, "polarisation_of_plasmon_and_onset": "along c", "lowest_plasmon_eV": 12.52, "interband_onset_eV": null, "reflectance_percent": {"450 nm": 66, "550 nm": 63, "633 nm": 61, "650 nm": 61}, "permittivity_at_633_nm": {"ε1": -1.2, "ε2": 30}, "interband_ε2": {"0.5 eV": 51, "0.75 eV": 31, "1 eV": 29, "1.25 eV": 28, "1.5 eV": 28, "2 eV": 29, "3 eV": 16, "5 eV": 3.2}, "plasmonic_quality_−ε1/ε2_at_633_nm": 0.04, "colour_CIELAB": {"L*": 83, "a*": -1, "b*": -3, "C*": 3}, "sunlight_absorbed_by_an_opaque_piece_percent": 38, "daylight_through_a_10_nm_film_percent": 14, "width_of_hyperbolic_range_eV": 0.0, "absorption_of_a_small_sphere_in_water_um2_per_um3": {"400 to 700 nm": 11, "700 to 1350 nm": 4.6}, "mean_interband_ε2_from_800_to_2500_nm": 31}, "ground_state": {"method": "r²SCAN", "program": "dft", "energy_above_hull_meV_per_atom": 36, "magnetic_order": "none"}, "notes_on_the_results": {"notes": ["The free electrons' plasma energy is 3.75 eV (3.6 along a, 3.1 along b and 4.4 along c). The plasmon is given for light polarised along c, where the crystal conducts best. That polarisation's ε₁ first rises through zero at 1.23 eV, but with an ε₂ of 19 that is too damped to count as a plasmon. The lowest zero that is sharp, or has little loss, is the plasmon at 12.52 eV.", "For light polarised along c, the ε₂ of the transitions between bands is already over 1 at 0.3 eV, the lowest energy that is looked at, so no onset is given. A clear window, in which it stays under 1 just above the plasmon, is looked for only where the plasmon lies under 5 eV.", "At 633 nm, by axis, ε is 2.6 + 27i along a, −4.3 + 29i along b and −2.0 + 34i along c. Depending on the polarisation, it reflects 57% along a, 62% along b and 63% along c, a contrast of 6 points.", "The absorption of a small sphere of it in water has no strong, clear peak between 0.5 and 5 eV, but rises to 121 μm² per μm³ by 5 eV. The sphere's plasmon needs ε₁ near −3.5 and a small ε₂.", "From 1.75 eV to 2.19 eV, ε₁ is negative for one polarisation and positive for another, and that is the widest of several such stretches. But to count as hyperbolic it has to be larger in size than ε₂ in both, and no such range is 0.05 eV wide. Within that stretch it comes nearest at 1.87 eV, where ε is 3.0 + 28i along a, −3.6 + 32i along b and 1.4 + 35i along c."]}, "run_times": {"this_property": ["r²SCAN single point with independent-particle optics (14 atoms, 288 k-points, 144-point k-mesh for the optics, 145 bands, k·p interpolation between the k-points): 43 s on 16 vCPUs (AMD EPYC)."]}}